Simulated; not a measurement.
{"formula": "Ba3In2(HPO3)6", "space_group": "R-3", "property": "refractive index and optical absorption", "method": {"name": "r²SCAN by independent particles, moved to HSE06's gap, without excitons, local fields, phonons or spin–orbit coupling", "program": "dft", "known_error": "In our tests on 54 crystals with direct gaps over 1.2 eV, it missed the refractive index measured below the gap by 3% on average, while Abbe numbers were about a quarter too high, and absorption near the edge was often only half the measured."}, "notes": ["The onsets share the error of HSE06's gap. In our tests on 19 crystals other than halides to which it gave over 6 eV, HSE06 missed the measured gap, mostly an edge of absorption, by 0.65 eV on average, and was usually too narrow.", "The remaining notes are on the crystal's structure and ground state.", "The gap in r²SCAN is typically 20 to 30% too narrow, by our tests."], "structure": {"cell": {"a": 16.013, "c": 13.426}, "sites": [["Ba", "18f", 0.0095, 0.2599, 0.9167], ["In", "3a", 0, 0, 0], ["In", "9e", 0.5, 0, 0], ["H", "18f", 0.0295, 0.8729, 0.576], ["H", "18f", 0.0362, 0.9377, 0.7707], ["P", "18f", 0.017, 0.1501, 0.1787], ["P", "18f", 0.0543, 0.8018, 0.5571], ["O", "18f", 0.014, 0.52, 0.2778], ["O", "18f", 0.0295, 0.2946, 0.402], ["O", "18f", 0.0506, 0.812, 0.8429], ["O", "18f", 0.0565, 0.1297, 0.0822], ["O", "18f", 0.056, 0.7923, 0.4437], ["O", "18f", 0.1059, 0.2098, 0.2436]], "relaxed_in": "r²SCAN", "starting_structure": "a measured one from the Crystallography Open Database"}, "values": {"refractive_index_at_long_wavelengths": 1.63, "electronic_permittivity": 2.64, "refractive_index_at_589_nm": 1.64, "refractive_index_at_589_nm_by_polarisation": {"across c": 1.64, "along c": 1.63}, "birefringence_at_long_wavelengths": 0.006, "birefringence_at_589_nm": 0.007, "abbe_number": 65, "onset_of_direct_absorption_at_1_per_μm_eV": 7.23, "onset_above_band_gap_eV": 0.3, "onset_of_direct_absorption_at_10_per_μm_eV": 7.57, "direct_absorption_at_589_nm_per_μm": 0, "efficiency_of_an_ideal_solar_cell_0.5_μm_thick_by_direct_absorption_percent": 0.0}, "ground_state": {"method": "r²SCAN", "program": "dft", "energy_above_hull_meV_per_atom": 0, "magnetic_order": "none"}, "notes_on_the_results": {"notes": ["Every transition is moved up by 1.11 eV, which makes the least direct gap 7.10 eV, as in HSE06. The band gap in HSE06 is 6.94 eV, and without phonons nothing is absorbed between the two.", "The transition across r²SCAN's least direct gap, at Γ, is forbidden or nearly so: its Kane energy 2|p|²/m is under 0.01 eV. The first transition at that point whose mean Kane energy is 1 eV or more lies 0.69 eV higher.", "The polarisations' onsets lie close together: their spread, from where one reaches 1 per μm to where all do, is 0.07 eV.", "Up to 14 eV, the mean ε₂, smoothed by 0.1 eV, has peaks of 2.9 at 10.8 eV and 2.8 at 12.9 eV."]}, "run_times": {"this_property": ["HSE06 single point (70 atoms, 2×2×2 k-mesh): 24 s on 32 vCPUs (AMD EPYC).", "r²SCAN single point with independent-particle optics (70 atoms, 3×3×3 k-mesh, 455 bands, k·p interpolation between the k-points): 72 s on 16 vCPUs (AMD EPYC).", "r²SCAN single point with independent-particle optics (70 atoms, 3×3×3 k-mesh, 1 k-point for the optics, 174 empty bands): 42 s on 16 vCPUs (AMD EPYC).", "Together these used 43 vCPU-minutes."]}}